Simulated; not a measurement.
{"formula": "Ag3PO4", "space_group": "C2/c", "property": "band gap under pressure", "method": {"name": "r²SCAN, from cells of slightly less and more volume with the shape and atoms relaxed, at 0 K", "program": "dft", "known_error": "In our tests of r²SCAN on nine mostly stiff crystals without moments, the gap's dE/d ln V was on average 1.0 eV from the measured one and its dE/dP 7 meV per GPa, though a soft crystal's error per GPa can be many times that."}, "notes": ["The remaining notes are on the crystal's structure and ground state.", "r²SCAN puts Cu's and Ag's filled d levels too high, so such a compound's gap is typically 0.8 to 1.5 eV too narrow, and can close."], "caution": "Some of these results are doubtful; see the notes after them.", "structure": {"cell": {"a": 9.996, "b": 4.942, "c": 9.988, "beta": 116.16}, "sites": [["Ag", "4a", 0, 0, 0], ["Ag", "8f", 0.2369, 0.447, 0.0955], ["P", "4e", 0, 0.5084, 0.25], ["O", "8f", 0.084, 0.3278, 0.389], ["O", "8f", 0.1124, 0.312, 0.7224]], "relaxed_in": "r²SCAN", "starting_structure": "a guess, made by putting other elements into another crystal's structure, and relaxing or resizing it with learned potentials"}, "values": {"gap_slope_with_pressure_meV_per_GPa": -19.7, "gap_slope_with_log_volume_eV": 1.55, "least_direct_gap_slope_with_log_volume_eV": null, "hydrostatic_bulk_modulus_GPa": 78.8}, "ground_state": {"method": "r²SCAN", "program": "dft", "energy_above_hull_meV_per_atom": 0, "band_gap_eV": 0.76, "magnetic_order": "none"}, "notes_on_the_results": {"notes": ["With 2% less and more volume (steps of 0.02 in ln V), and the shape and atoms relaxed, the pressure changes by +1.65 and −1.50 GPa, which is a bulk modulus of 78.8 GPa. Each 1% of volume changes a by 0.84%, b by 0.17% and c by 0.12%, and the angles too.", "The r²SCAN gap changes by −31 meV when squeezed and by +31 meV when stretched, so dE/d ln V is 1.55 eV and dE/dP is −19.7 meV per GPa.", "The least direct gap changes by −9 meV when squeezed and by −20 meV when stretched. Those make no single slope. The squeezed side alone gives a dE/d ln V of 0.46 eV and the stretched side −0.99, and neither counts as a result."]}, "run_times": {"this_property": ["r²SCAN relaxation in a fixed cell, 9 runs (16 atoms, 192 k-points): from 11 s (1 step) to 32 s (6 steps) on 16 vCPUs (AMD EPYC), summing to 3.4 min.", "r²SCAN single point with band energies, 3 runs (16 atoms, 120 k-points, bands at 62 k-points): 10 s each on 16 vCPUs (AMD EPYC), summing to 30 s.", "Together these used 63 vCPU-minutes."]}}